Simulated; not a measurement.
{"material": "amorphous SiO₂/largely crystalline HfO₂ with an oxide layer of 75% P and 25% Pa", "family": "dipole layers between amorphous silica and largely crystalline hafnia", "design": {"dopant": "P", "codopant": "Pa", "share": 25}, "added_cations_1e14_per_cm2": {"P": 5.44, "Pa": 1.81}, "method": "Learned potentials made this structure. NEP89 quenched the two films, and PET-MAD relaxed them, and then, with every mass set to 25 u, melted the middle of the stack at 5000 K, held it at 3200 K for 4.5 ps, cooled it to 1400 K in 9 ps and then to 100 K, and relaxed it. r²SCAN at 500 eV (PAW, Γ point, dipole correction) then relaxed it for up to 12 steps, towards 0.12 eV/Å. Atoms tagged 0 stayed where the potentials put them, and those tagged 2 moved as one body. The undoped stacks' and crystalline oxides' values were calculated beforehand in the DFT code, with the same PAW files. A threshold shift is the vacuum step of a blank, which is the same stack with a layer of HfO₂, less this stack's. In trials with P alone, no chain of bonds joined the silica to the hafnia in 3 of 16 cells. The shift of such a cell is that of two separate faces with the oxide between them, and not of a bonded gate stack.", "check_against_measurements": "This method missed its check: for six elements, differences between mean shifts were 0.32 V off, where 0.25 was allowed and predicting no change gives 0.44. That supports a large change's direction, and not its size. The other quantities are unchecked. No measured shift was compared for P. No measured shift was compared for Pa.", "limits": "There is no silicon channel, gate metal or fixed charge, and the layer was put at the interface by hand. The potentials have no explicit long-range electrostatics. PET-MAD's energies favour large dipoles more than r²SCAN's do, so it probably exaggerates differences between layers. The slab's free faces can set its gap. The melt's height is fixed by an assumed volume for each oxide, which the added thickness mostly repeats.", "note": "This is one small glass. Its step scatters from glass to glass by 0.6 to 1.2 V, depending on the layer, so only the mean of many is a prediction. A state's shares are as the DFT code divides it among the atoms, and another division would give other shares.", "zero_of_the_shifts": "The blank only adds HfO₂ to HfO₂, which should shift nothing, yet its vacuum step lies 0.26 ± 0.05 V from that of the stack with no layer, for an unknown cause. So the zero of these shifts is unsure by about that much, and those from the blank were mostly more negative than the measured ones.", "threshold_shift_of_all_cells_V": {"mean": -0.594, "standard_error": 0.094, "cells": 126, "mean_from_the_stack_with_no_layer": -0.326}, "r2SCAN": {"vacuum_step_hafnia_less_silica_eV": -0.133, "slab_gap_eV": 2.081, "highest_filled_state_shares": {"O": 0.95, "Si": 0.0, "Hf": 0.05, "Pa": 0.0, "P": 0.0}, "lowest_empty_state_shares": {"O": 0.09, "Si": 0.0, "Hf": 0.0, "Pa": 0.9, "P": 0.0}, "threshold_shift_V": -1.692, "largest_force_left_eV_per_angstrom": 0.128, "dopants": {"P": {"effective_coordination_number": 3.92, "oxygen_bond_angstrom": 1.537, "share_of_its_oxygens_on_Si": 0.09, "share_of_its_oxygens_on_Hf": 0.61}, "Pa": {"effective_coordination_number": 4.82, "oxygen_bond_angstrom": 2.14, "share_of_its_oxygens_on_Si": 0.1, "share_of_its_oxygens_on_Hf": 0.4}}, "Si_O_Si_bridges": 46, "oxygens_on_one_Si": 4, "O_O_bonds": 0}, "structure_from_the_learned_potentials": {"cell_angstrom": [10.5, 10.5, 30.0], "elements": "O Si O O O O O O Si Si O O O Si O O O Si O O Si O O O Si Si O Si Si Si Si O O O O O O Si Si O Si O Si O O O O O Si Si O O O Si O O O Si O O Si O Si O O Si Si O O O O O Hf O O O Hf O O O O O O O O O Hf O Hf O O O O O O O Hf O O O O O Hf O Hf O O O Hf O Hf Hf Hf O O O Hf O Hf Hf O O O Hf Hf O Hf O Hf O O Hf O O O Hf O Hf Hf Hf O Hf O O O O Pa P O O O O O O P O O O P Pa P P O O O O O O O O P O", "tags": "1100001100011111010100011011000110001000100101011100010010010101011010002121112222112222121221221112211112122222121211112112212221221111121221111111111111111111111111111111", "positions_angstrom": [[9.714, 4.045, 11.95], [0.75, 1.174, 9.28], [7.84, 9.416, 5.622], [8.157, 5.403, 7.412], [1.144, 0.239, 5.869], [3.814, 4.537, 5.61], [6.472, 8.814, 10.294], [6.834, 0.906, 9.619], [5.002, 1.686, 6.145], [2.759, 5.348, 6.572], [5.724, 2.92, 5.399], [3.466, 1.259, 12.338], [4.489, 10.494, 9.996], [4.149, 10.468, 11.6], [7.059, 4.66, 11.563], [5.955, 7.577, 12.69], [7.448, 3.324, 8.92], [8.635, 5.095, 11.332], [1.737, 1.59, 7.991], [3.047, 9.234, 11.816], [8.158, 5.497, 5.784], [0.932, 2.723, 5.671], [3.029, 6.828, 5.991], [9.085, 5.106, 9.768], [9.414, 8.112, 11.568], [9.995, 9.21, 8.675], [9.617, 8.448, 10.012], [0.628, 3.411, 11.477], [6.322, 9.556, 6.188], [4.019, 7.942, 6.606], [8.679, 4.283, 8.462], [5.22, 5.648, 9.986], [8.982, 6.579, 11.865], [1.177, 5.092, 6.471], [6.14, 9.698, 7.806], [0.122, 8.522, 5.626], [2.496, 7.912, 15.425], [4.744, 5.787, 8.468], [5.435, 4.437, 5.853], [9.903, 0.354, 8.724], [5.519, 4.434, 11.033], [5.652, 0.36, 5.528], [0.051, 3.935, 6.249], [2.339, 4.498, 13.916], [9.838, 3.474, 7.644], [5.325, 3.03, 10.224], [8.956, 8.503, 7.662], [1.275, 0.104, 10.463], [1.445, 9.676, 11.833], [6.225, 2.3, 9.061], [4.578, 7.365, 8.043], [5.369, 8.294, 5.774], [9.338, 4.465, 5.295], [6.605, 8.854, 11.935], [8.583, 6.984, 5.384], [2.973, 9.179, 6.516], [0.488, 2.585, 10.075], [1.333, 9.26, 6.473], [5.412, 1.902, 7.69], [1.076, 2.425, 12.622], [9.041, 8.372, 6.04], [5.525, 10.045, 12.382], [1.845, 1.586, 6.371], [8.206, 9.015, 12.167], [5.596, 4.886, 7.415], [2.127, 1.422, 13.323], [5.971, 10.046, 9.373], [3.397, 1.702, 5.962], [0.414, 8.461, 12.096], [3.217, 5.222, 8.155], [0.969, 8.95, 8.03], [6.674, 5.241, 5.154], [6.62, 7.724, 24.419], [3.61, 9.963, 14.889], [0.076, 5.985, 24.792], [3.326, 9.346, 17.355], [7.504, 1.345, 18.603], [9.406, 2.491, 21.201], [2.518, 9.481, 24.84], [5.323, 9.473, 24.789], [2.837, 4.226, 23.016], [0.117, 4.237, 22.829], [4.077, 9.668, 21.206], [6.432, 10.272, 19.354], [2.519, 5.976, 24.834], [8.092, 0.727, 23.028], [6.618, 0.724, 24.416], [7.764, 9.478, 24.846], [0.335, 0.861, 17.285], [0.123, 0.728, 22.832], [9.379, 9.407, 21.067], [0.068, 2.489, 24.783], [2.842, 0.726, 23.024], [3.572, 4.056, 16.422], [5.373, 7.718, 22.831], [8.095, 7.731, 23.035], [2.787, 9.414, 19.671], [4.295, 4.133, 19.115], [9.412, 1.094, 18.899], [5.366, 4.223, 22.823], [2.512, 2.48, 24.834], [5.919, 4.803, 16.748], [5.186, 0.746, 20.702], [9.824, 5.991, 21.2], [1.736, 3.607, 15.824], [0.125, 7.742, 22.84], [1.115, 10.453, 18.861], [8.089, 4.232, 23.023], [3.957, 5.975, 23.306], [7.76, 2.478, 24.834], [9.207, 5.981, 23.319], [1.369, 4.23, 24.412], [5.555, 4.142, 20.708], [5.372, 0.72, 22.828], [2.061, 7.483, 20.061], [5.322, 5.969, 24.784], [7.504, 5.248, 17.883], [3.734, 0.859, 19.262], [0.144, 7.818, 20.732], [3.355, 6.073, 19.445], [5.318, 2.476, 24.782], [6.935, 7.177, 18.037], [7.974, 1.75, 15.096], [1.375, 7.731, 24.422], [1.369, 0.73, 24.417], [4.324, 5.772, 21.121], [3.958, 9.477, 23.311], [7.764, 5.974, 24.844], [9.202, 2.481, 23.309], [7.05, 4.95, 19.74], [0.074, 9.489, 24.803], [3.953, 2.477, 23.305], [4.161, 2.526, 21.176], [9.168, 0.032, 16.419], [1.859, 4.656, 19.821], [2.821, 2.726, 19.327], [9.119, 6.039, 16.942], [6.615, 4.225, 24.411], [0.047, 0.627, 20.67], [9.211, 9.481, 23.323], [2.843, 7.729, 23.028], [0.051, 4.103, 20.689], [1.377, 9.595, 21.111], [6.504, 2.296, 20.026], [1.32, 0.025, 13.196], [4.513, 5.833, 14.964], [5.613, 8.655, 17.713], [7.837, 0.244, 15.675], [0.044, 7.029, 18.705], [8.371, 4.239, 15.088], [3.012, 6.516, 12.594], [4.305, 4.432, 12.184], [0.997, 5.25, 17.021], [1.736, 2.421, 17.563], [2.662, 9.366, 15.943], [1.308, 2.288, 20.529], [5.494, 8.159, 15.705], [10.14, 2.655, 16.07], [10.318, 5.784, 17.854], [4.28, 7.828, 14.023], [2.869, 5.01, 12.588], [8.617, 3.009, 15.828], [1.86, 4.562, 11.444], [2.26, 1.973, 14.815], [1.331, 10.092, 16.094], [4.033, 6.303, 17.423], [9.757, 4.627, 18.796], [7.94, 3.004, 17.275], [7.425, 9.817, 14.635], [6.791, 0.386, 16.864], [4.518, 5.269, 16.386], [4.393, 8.004, 19.265]]}, "structure_after_r2SCAN": {"cell_angstrom": [10.5, 10.5, 30.0], "elements": "O Si O O O O O O Si Si O O O Si O O O Si O O Si O O O Si Si O Si Si Si Si O O O O O O Si Si O Si O Si O O O O O Si Si O O O Si O O O Si O O Si O Si O O Si Si O O O O O Hf O O O Hf O O O O O O O O O Hf O Hf O O O O O O O Hf O O O O O Hf O Hf O O O Hf O Hf Hf Hf O O O Hf O Hf Hf O O O Hf Hf O Hf O Hf O O Hf O O O Hf O Hf Hf Hf O Hf O O O O Pa P O O O O O O P O O O P Pa P P O O O O O O O O P O", "tags": "1100001100011111010100011011000110001000100101011100010010010101011010002121112222112222121221221112211112122222121211112112212221221111121221111111111111111111111111111111", "positions_angstrom": [[9.854, 3.996, 11.951], [0.786, 1.135, 9.293], [7.84, 9.416, 5.622], [8.157, 5.403, 7.412], [1.144, 0.239, 5.869], [3.814, 4.537, 5.61], [6.666, 8.78, 10.166], [6.914, 0.9, 9.585], [5.002, 1.686, 6.145], [2.759, 5.348, 6.572], [5.724, 2.92, 5.399], [3.639, 1.146, 12.282], [4.604, 10.412, 9.991], [4.266, 10.328, 11.582], [7.187, 4.592, 11.522], [6.201, 7.362, 12.409], [7.448, 3.324, 8.92], [8.768, 5.037, 11.335], [1.737, 1.59, 7.991], [3.144, 9.131, 11.738], [8.158, 5.497, 5.784], [0.932, 2.723, 5.671], [3.029, 6.828, 5.991], [9.162, 5.064, 9.76], [9.546, 8.052, 11.561], [9.995, 9.21, 8.675], [9.699, 8.396, 9.999], [0.774, 3.337, 11.539], [6.322, 9.556, 6.188], [4.019, 7.942, 6.606], [8.679, 4.283, 8.462], [5.294, 5.614, 9.958], [9.112, 6.524, 11.86], [1.177, 5.092, 6.471], [6.14, 9.698, 7.806], [0.122, 8.522, 5.626], [3.138, 7.632, 15.511], [4.744, 5.787, 8.468], [5.435, 4.437, 5.853], [9.903, 0.354, 8.724], [5.653, 4.393, 10.981], [5.652, 0.36, 5.528], [0.051, 3.935, 6.249], [2.676, 4.388, 13.906], [9.838, 3.474, 7.644], [5.365, 2.989, 10.204], [8.956, 8.503, 7.662], [1.335, 0.035, 10.431], [1.561, 9.615, 11.798], [6.253, 2.275, 9.041], [4.578, 7.365, 8.043], [5.369, 8.294, 5.774], [9.338, 4.465, 5.295], [6.781, 8.722, 11.784], [8.583, 6.984, 5.384], [2.973, 9.179, 6.516], [0.591, 2.522, 10.137], [1.333, 9.26, 6.473], [5.412, 1.902, 7.69], [1.274, 2.383, 12.7], [9.041, 8.372, 6.04], [5.646, 9.819, 12.335], [1.845, 1.586, 6.371], [8.335, 8.978, 12.122], [5.596, 4.886, 7.415], [2.341, 1.322, 13.312], [6.072, 10.033, 9.354], [3.397, 1.702, 5.962], [0.541, 8.397, 12.072], [3.217, 5.222, 8.155], [0.969, 8.95, 8.03], [6.674, 5.241, 5.154], [7.899, 7.557, 24.266], [3.949, 9.71, 14.657], [1.355, 5.818, 24.64], [4.174, 9.258, 17.159], [8.626, 1.152, 18.388], [10.661, 2.339, 21.082], [3.797, 9.314, 24.687], [6.602, 9.306, 24.636], [4.115, 4.059, 22.863], [1.396, 4.07, 22.676], [5.308, 9.489, 21.021], [7.578, 10.09, 19.088], [3.797, 5.809, 24.681], [9.371, 0.56, 22.875], [7.897, 0.557, 24.263], [9.043, 9.311, 24.693], [1.337, 0.816, 17.298], [1.402, 0.561, 22.68], [10.593, 9.267, 20.922], [1.347, 2.322, 24.63], [4.121, 0.559, 22.872], [4.468, 3.813, 16.151], [6.652, 7.551, 22.678], [9.374, 7.564, 22.882], [3.93, 9.289, 19.544], [5.482, 3.934, 18.908], [10.54, 1.046, 18.875], [6.645, 4.056, 22.67], [3.791, 2.313, 24.682], [6.793, 4.666, 16.182], [6.411, 0.562, 20.53], [11.06, 5.82, 21.075], [2.529, 3.511, 15.808], [1.404, 7.575, 22.687], [2.275, 10.419, 18.78], [9.368, 4.065, 22.87], [5.235, 5.808, 23.153], [9.038, 2.311, 24.681], [10.486, 5.814, 23.166], [2.648, 4.063, 24.26], [6.766, 3.986, 20.488], [6.65, 0.553, 22.675], [3.217, 7.327, 19.808], [6.6, 5.802, 24.632], [8.318, 5.191, 17.393], [4.959, 0.677, 19.066], [1.326, 7.662, 20.591], [4.53, 5.908, 19.27], [6.596, 2.309, 24.629], [7.769, 7.127, 17.364], [8.964, 1.656, 14.912], [2.653, 7.564, 24.27], [2.648, 0.563, 24.264], [5.554, 5.613, 20.921], [5.237, 9.31, 23.158], [9.043, 5.807, 24.691], [10.481, 2.314, 23.156], [8.027, 4.914, 19.271], [1.353, 9.322, 24.651], [5.232, 2.31, 23.152], [5.404, 2.357, 20.992], [9.875, 0.181, 16.662], [3.097, 4.498, 19.67], [4.016, 2.539, 19.188], [10.134, 5.825, 16.907], [7.893, 4.058, 24.258], [1.239, 0.506, 20.574], [10.49, 9.314, 23.17], [4.122, 7.562, 22.875], [1.316, 3.937, 20.58], [2.586, 9.417, 20.983], [7.738, 2.133, 19.858], [1.475, -0.04, 13.166], [5.08, 5.713, 14.704], [6.523, 8.681, 17.31], [8.721, 0.224, 15.618], [1.031, 6.892, 18.618], [9.259, 4.176, 15.014], [3.192, 6.441, 12.552], [4.483, 4.361, 12.144], [2.003, 5.163, 16.926], [2.734, 2.312, 17.51], [3.261, 9.122, 15.905], [2.573, 2.136, 20.462], [6.057, 8.163, 15.312], [11.018, 2.612, 16.05], [11.33, 5.604, 17.834], [4.663, 7.656, 13.872], [3.071, 4.936, 12.553], [9.524, 2.925, 15.725], [2.011, 4.484, 11.47], [2.706, 1.758, 14.794], [1.908, 9.75, 16.168], [4.968, 6.056, 17.198], [10.982, 4.397, 18.745], [8.798, 2.906, 17.126], [8.557, 9.607, 14.707], [7.513, 0.436, 16.606], [5.337, 5.072, 16.083], [5.529, 7.92, 18.91]]}, "run_times": ["melt and quench of 2 cells with the learned potential PET-MAD, 64 runs (172 atoms): 2,131 to 17,304 s each on 4 vCPUs (AMD EPYC, Intel Xeon).", "r²SCAN relaxation, 128 runs (172 atoms): 285 to 2,963 s each on 16 vCPUs (AMD EPYC, Intel Xeon).", "HSE06 single point, 4 runs (172 atoms): 396 to 627 s each on 16 vCPUs (AMD EPYC)."]}